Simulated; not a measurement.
{"formula": "Zr5Pb3", "space_group": "P6_3/mcm", "property": "relaxed structure and ground state", "method": {"name": "revPBE", "program": "dft", "in_general": "The crystal is relaxed with density functional theory in a plane-wave PAW code, using revPBE, a GGA functional, with spin. DFT starts from a learned potential's guess (PET-MAD or PET-OMat) where that lies near the starting structure, and from the starting structure too where the guess goes far. A few collinear magnetic orders are tried wherever a moment survives, and the relaxation keeps the starting symmetry unless such an order lowers it. All this is at 0 K, for perfectly ordered crystals, without zero-point energy, spin–orbit coupling, a Hubbard U or long-range dispersion forces."}, "values": {"volume_Å3_per_atom": 24.21, "density_g_per_cm3": 9.24, "formation_energy_eV_per_atom": -0.23, "band_gap_eV": 0.0, "magnetic_order": "none"}, "structure": {"cell": {"a": 8.701, "c": 5.908}, "sites": [["Zr", "4d", "1/3", "2/3", 0], ["Zr", "6g", 0.2462, 0, 0.25], ["Pb", "6g", 0.6092, 0, 0.25]], "relaxed_in": "revPBE", "starting_structure": "a measured one from the Crystallography Open Database", "before_relaxation": {"space_group": "P6_3/mcm", "cell": {"a": 8.529, "c": 5.852}, "sites": [["Zr", "4d", "1/3", "2/3", 0], ["Zr", "6g", 0.25, 0, 0.25], ["Pb", "6g", 0.61, 0, 0.25]]}}, "measured": ["Measured at an unlisted temperature: a = 8.529 Å and c = 5.852 Å (Monatshefte für Chemie 84, 169, 1953; COD 1522609). The relaxed volume is 5.1% larger. In the measured cell, the relaxed fractional coordinates put every atom within 0.04 Å of its measured place."], "notes_on_the_results": {"notes": ["Relaxed Zr₅Pb₃: space group P6_3/mcm, 16 atoms in the primitive cell, 24.21 Å³ per atom, 9.24 g/cm³", "Neighbours: Zr1 has 8 Zr (2 at 2.95 and 6 at 3.66 Å) and 6 Pb at 3.06 Å. Zr2 has 5 Pb (2 at 2.98, 1 at 3.16 and 2 at 3.21 Å) and 10 Zr (4 at 3.65, 4 at 3.66 and 2 at 3.71 Å). Pb has 9 Zr at 2.98 to 3.21 Å and 2 Pb at 3.51 Å.", "Formation energy: −0.230 eV per atom, from hcp Zr (space group P6_3/mmc) and fcc Pb (space group Fm-3m).", "Magnetism: no moments. No lower state came from starting with parallel or opposed spins.", "Band gap (revPBE): none, so it is a metal. The density of states at the Fermi level, averaged over about 0.1 eV, is 0.65 per eV per atom."]}, "run_times": {"this_calculation": ["revPBE single point, 10 runs (16 atoms): from 12 s (96 k-points, light settings) to 43 s (96 k-points, spin-polarised, light settings) on 4 vCPUs (Intel Xeon), summing to 4.0 min.", "revPBE single point, 2 runs (16 atoms, 96 k-points, spin-polarised, light settings): 14 to 19 s each on 16 vCPUs (AMD EPYC).", "revPBE relaxation (16 atoms, 175 k-points, 5 steps): 8 s on 16 vCPUs (AMD EPYC).", "revPBE single point with band energies (16 atoms, 175 k-points, bands at 78 k-points): 12 s on 16 vCPUs (AMD EPYC).", "Together these used 30 vCPU-minutes."]}}